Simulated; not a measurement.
{"formula": "Ag2MoI4O14", "space_group": "C2/c", "property": "the gap in a hybrid made for molecules, with unscreened exchange at long range", "method": {"name": "a long-range corrected hybrid, starting from the crystal as relaxed in r²SCAN", "program": "dft", "settings": {"hybrid": "CAM-B3LYP"}, "run_in": "CAM-B3LYP", "as_run": ["The DFT code calculated the crystal as relaxed in r²SCAN, with no atom moved, in CAM-B3LYP, which has 19% exact exchange at short range and 65% at long range, with parameters fitted to molecules."], "in_general": "CAM-B3LYP (Yanai et al., 2004) and LC-ωPBE (Vydrov and Scuseria, 2006) lack a crystal's screening. Spin–orbit coupling and zero-point motion are left out. Allowing for those, in our tests CAM-B3LYP's gaps were 1 to 3 eV too wide in semiconductors and main-group oxides, and LC-ωPBE's 4 to 5, reaching 5 and 7 with partly filled d shells. CAM-B3LYP was within about 1 eV in alkali halides and alkaline-earth fluorides. The DFT code gives the levels and the moments. Our own scripts find the band edges, taking levels between the k-mesh's points from a like hybrid of shorter range."}, "notes": ["The DFT code calculated the crystal as relaxed in r²SCAN, with no atom moved, in CAM-B3LYP, which has 19% exact exchange at short range and 65% at long range, with parameters fitted to molecules."], "values": {"band_gap_by_CAM-B3LYP_in_eV": 6.21}, "structure": {"cell": {"a": 12.571, "b": 5.702, "c": 17.516, "beta": 99.07}, "sites": [["Ag", "8f", 0.1747, -0.0014, 0.4615], ["Mo", "4e", 0, 0.9264, 0.25], ["I", "8f", 0.0435, 0.4134, 0.5886], ["I", "8f", 0.2125, 0.5048, 0.8265], ["O", "8f", 0.0128, 0.151, 0.8592], ["O", "8f", 0.0493, 0.3062, 0.9976], ["O", "8f", 0.1093, 0.1107, 0.2552], ["O", "8f", 0.1146, 0.3707, 0.7491], ["O", "8f", 0.1224, 0.3899, 0.3907], ["O", "8f", 0.1619, 0.2553, 0.5681], ["O", "8f", 0.2362, 0.2547, 0.1213]], "relaxed_in": "r²SCAN", "starting_structure": "a measured one from the Crystallography Open Database"}, "notes_on_the_results": {"notes": ["Band gap (CAM-B3LYP): 6.21 eV, indirect, from the zone-boundary point k = (1, 0, 0) to a point near k = (0.07, 0.46, −0.01). The least direct gap is 6.37 eV, at a point near k = (0.07, 0.46, −0.01). r²SCAN's own gap is 2.12 eV, and its least direct gap is 2.23 eV. Here k is in the reciprocal axes of the conventional cell."]}, "run_times": {"this_calculation": ["CAM-B3LYP single point (42 atoms, 15 k-points): 13 min on 16 vCPUs (Intel Xeon).", "The DFT code, double-range-separated hybrid single point with band energies (42 atoms, 15 k-points, bands at 8 k-points): 8.9 min on 32 vCPUs (Intel Xeon).", "Together these used 8.2 vCPU-hours."]}}